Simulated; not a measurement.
{"formula": "MgZr6Zn", "space_group": "P4/mmm", "property": "plasma frequency and Fermi velocity", "method": {"name": "r²SCAN", "program": "The DFT code and BoltzTraP2 26.3.1", "known_error": "In our tests on 28 metals, its plasma frequencies missed the measured ones by 13% in the median and were mostly too high, most of all in the magnets Fe and FeSn, at 1.7 and 2.6 times the measured."}, "notes": ["BoltzTraP2 interpolated the bands from 1903 irreducible k-points. The sums over the Fermi surface are at 300 K, without spin–orbit coupling. The plasma frequency is Drude's, unscreened. All electrons are taken to have one mean free path λ, which isn't calculated. Correlations that make electrons heavier are left out."], "structure": {"cell": {"a": 4.412, "c": 8.827}, "sites": [["Mg", "1a", 0, 0, 0], ["Zr", "1c", 0.5, 0.5, 0], ["Zr", "1d", 0.5, 0.5, 0.5], ["Zr", "4i", 0, 0.5, 0.2579], ["Zn", "1b", 0, 0, 0.5]], "relaxed_in": "r²SCAN", "starting_structure": "a calculated one from the Alexandria database"}, "values": {"plasma_frequency_eV": 2.81, "rms_fermi_velocity_1e5_m_per_s": 2.91, "resistivity_times_mean_free_path_1e-16_ohm_m2": 19.7, "lowest_plasma_frequency_eV": 2.8, "highest_plasma_frequency_eV": 2.84, "resistivity_times_mean_free_path_along_best_axis_1e-16_ohm_m2": 19.5, "resistivity_times_mean_free_path_along_worst_axis_1e-16_ohm_m2": 20.2}, "ground_state": {"method": "r²SCAN", "program": "dft", "energy_above_hull_meV_per_atom": 53, "magnetic_order": "none"}, "notes_on_the_results": {"notes": ["The plasma frequency is 2.80 eV in the ab plane and 2.84 along c, with a root mean square of 2.81. On their own k-mesh, these sums have 0.76 states per eV and atom at the Fermi level.", "The resistivity times λ is 19.5 × 10⁻¹⁶ Ω m² in the ab plane and 20.2 along c, with a harmonic mean of 19.7."]}, "run_times": {"this_property": ["r²SCAN single point with band energies, 2 runs (8 atoms, 294 k-points): 11 s (bands at 56 k-points) and 14 s (bands at 126 k-points) on 4 vCPUs (AMD EPYC).", "r²SCAN single point with band energies, 7 runs (8 atoms, 294 k-points): from 7 s (bands at 288 k-points) to 34 s (bands at 1,903 k-points) on 16 vCPUs (AMD EPYC), summing to 97 s.", "BoltzTraP2, band interpolation and Boltzmann transport, 5 runs (8 atoms): from 2 s (8 bands, 56 irreducible k-points) to 30 s (9 bands, 1,903 irreducible k-points) on 4 vCPUs (AMD EPYC), summing to 45 s.", "Together these used 31 vCPU-minutes."]}}